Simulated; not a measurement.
{"formula": "CrAu5", "space_group": "C2/m", "property": "electric field gradients and quadrupole couplings", "method": {"name": "r²SCAN", "program": "dft", "known_error": "These runs use the DFT code's usual PAW data, as the ground state did."}, "notes": ["The gradients are for atoms at rest. Vzz is the tensor's principal value of largest size. A coupling is the size of eQVzz/h, for the isotope's tabulated quadrupole moment Q (Stone, IAEA, INDC(NDS)-0833, 2021). A site's number counts its element's sites in the structure's order.", "Spin–orbit coupling is left out, which can move the gradients at and beside Au. In our tests it moved some heavy elements' by next to nothing, and Bi's in Bi₂Se₃ by over half.", "The gradients are those of the magnetic state, whose order, uneven filling of the orbitals or slight distortion can give a site a gradient or an asymmetry that the structure's symmetry forbids. Where it makes a site's atoms differ, the largest is given. An NQR line leaves out the hyperfine field of that order, which would split it.", "The remaining notes are on the crystal's structure and ground state.", "r²SCAN puts the magnetic metals Cr, Fe and Co too low in energy beside many of their compounds, so one that has been made can seem unstable, most of all where that element is among its competing phases.", "r²SCAN can give a metal moments that are too large, or that the real one lacks, and can choose the wrong order."], "caution": "Some of these results are doubtful; see the notes after them.", "structure": {"cell": {"a": 5.001, "b": 8.73, "c": 4.989, "beta": 108.56}, "sites": [["Cr", "2a", 0, 0, 0], ["Au", "2d", 0, 0.5, 0.5], ["Au", "4g", 0, 0.333, 0], ["Au", "4h", 0, 0.1632, 0.5]], "relaxed_in": "r²SCAN", "starting_structure": "a calculated one from the Alexandria database"}, "values": {"sites": {"Cr": {"Vzz_1e21_V_per_m2": 0.55, "asymmetry": 0.25, "isotope": "53Cr", "quadrupole_coupling_size_MHz": 2.0, "highest_NQR_line_MHz": 1.01}, "Au1": {"Vzz_1e21_V_per_m2": 6.01, "asymmetry": 0.59, "Vzz_axis": "towards a neighbouring Cr", "isotope": "197Au", "quadrupole_coupling_size_MHz": 79.4, "highest_NQR_line_MHz": 42.0}, "Au2": {"Vzz_1e21_V_per_m2": -2.93, "asymmetry": 0.46, "Vzz_axis": "at 90° to its shortest bond (to Cr)", "isotope": "197Au", "quadrupole_coupling_size_MHz": 38.7, "highest_NQR_line_MHz": 20.0}, "Au3": {"Vzz_1e21_V_per_m2": 3.98, "asymmetry": 0.18, "Vzz_axis": "at 83° to its shortest bond (to Au)", "isotope": "197Au", "quadrupole_coupling_size_MHz": 52.7, "highest_NQR_line_MHz": 26.5}}}, "ground_state": {"method": "r²SCAN", "program": "dft", "energy_above_hull_meV_per_atom": 19, "magnetic_order": "antiferromagnetic"}, "notes_on_the_results": {"notes": ["At Au1, a coarser mesh of k-points changes the gradient by 9%.", "At Au2, a coarser mesh of k-points changes the gradient by 8%.", "At Au3, a coarser mesh of k-points changes the gradient by 9%.", "By Löwdin's projections in the DFT code, Au1's d orbitals hold 9.76 electrons, and dxy + dx²−y² − (dxz + dyz)/2 − dz² is +0.01, with z along the axis of Vzz; Au2's d orbitals hold 9.75 electrons, and dxy + dx²−y² − (dxz + dyz)/2 − dz² is −0.01, with z along the axis of Vzz; Au3's d orbitals hold 9.75 electrons, and dxy + dx²−y² − (dxz + dyz)/2 − dz² is +0.01, with z along the axis of Vzz. These counts move charge from anions to cations, so they compare only between sites with like neighbours, and to about 0.03 electron. A positive imbalance makes Vzz more positive, but uneven p orbitals, which aren't counted, often outweigh it.", "The gradient at Au1, Au2 and Au3 is less sure than the known error says. Those of linear gold(I) were 11 to 38% too small, and those of square-planar gold(III) up to 1.9 mm/s off, most of all where the measured one is near zero.", "At Cr, a coarser mesh of k-points may change the gradient by up to a quarter, or by 0.04 × 10²¹ V/m² where it is small.", "The remaining notes are on the crystal's structure and ground state.", "In its magnetic order, a distortion strains the crystal by up to 1.1%, which is averaged out in the structure that is given."]}, "run_times": {"this_property": ["r²SCAN single point with electric field gradients (12 atoms, 910 k-points, spin-polarised): 3.3 min on 16 vCPUs (Intel Xeon).", "r²SCAN single point with electric field gradients on a coarser k-mesh as a check (12 atoms, 432 k-points, spin-polarised): 69 s on 16 vCPUs (Intel Xeon).", "r²SCAN single point (12 atoms, 480 k-points, spin-polarised): 80 s on 16 vCPUs (AMD EPYC).", "Together these used 92 vCPU-minutes."]}}